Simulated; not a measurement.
{"formula": "LuNbO4", "space_group": "C2/c", "property": "point defect", "of": {"defect": "Ti on Nb's site"}, "method": {"name": "HSE06 supercell at one k-point, with the atoms held where r²SCAN left them after a search in PBEsol, and corrected for its size", "program": "VASP 6.6.1, with our DFT code for the band gap and the permittivities, and pydefect 0.10.1 for the correction", "known_error": "Only two deep acceptors' levels were checked, which were 0.06 and 0.13 eV deeper than measured; it binds localised holes less deeply than our study in r²SCAN, by up to 2 eV in the widest gaps."}, "notes": ["Charges from +1 to −1 were calculated, in a supercell of 60 atoms whose images lie 9.7 Å apart. There, at one mean-value k-point, away from Γ, VASP relaxed seven defect structures with PBEsol, and then, with r²SCAN, the best at each charge that the defect held. A relaxation stops, often at its first step in the second functional, once it is predicted to gain under 4 meV more in the first or 8 meV in the second, and that gain is counted. One that runs out of steps may have up to 50 meV left. The size correction (after Kumagai and Oba) uses a static permittivity of 14 to 30 by axis.", "Where Ti has a partly filled d or f shell, its levels are less sure, since its structures and spins are r²SCAN's, and a hybrid too can misplace such a shell.", "This Ti has no valence electron left to give once the defect's charge is −1, so at +1 the further holes are on the host's atoms, some of which may have formed a new bond. Only the nearest neighbours are listed, so longer bonds may be left out.", "In such a compound of Nb, HSE06's gap may be too wide as well as too narrow, and the levels' depths err with it.", "The remaining notes are on the crystal's structure and ground state.", "In a wide-gap oxide of Ti, V, Nb, Ta, Mo or W, the gap in r²SCAN is typically 0 to 15% below the measured edge of absorption, by our tests."], "caution": "Some of these results are doubtful; see the notes after them.", "values": {"host_band_gap_eV": 5.23, "stable_charges": [1, -1], "further_charges_may_be_stable": true, "transition_levels": [{"charges": "+1/-1", "above_valence_band_eV": 0.96, "below_conduction_band_eV": 4.27}]}, "structure": {"cell": {"a": 7.014, "b": 10.833, "c": 5.054, "beta": 132.17}, "sites": [["Lu", "4e", 0, 0.1282, 0.25], ["Nb", "4e", 0, 0.6097, 0.25], ["O", "8f", 0.1651, 0.2881, 0.6631], ["O", "8f", 0.2499, 0.0324, 0.793]], "relaxed_in": "r²SCAN", "starting_structure": "a calculated one from the Materials Project"}, "ground_state": {"method": "r²SCAN", "program": "our DFT code", "energy_above_hull_meV_per_atom": 0, "magnetic_order": "none"}, "notes_on_the_results": {"notes": ["VASP then ran HSE06 on three of the defect's structures and on the perfect cell, with the atoms held. Those are the states that were stable in r²SCAN or might become so, and the hybrid hasn't tested any other charge. The valence-band top is the perfect cell's highest level, moved by r²SCAN's step from its k-point to the true top, and the gap of 5.2 eV is HSE06's by our DFT code.", "As the Fermi level rises through the gap, the defect's charge goes from +1 to −1. (+1/−1) lies 0.96 eV above the valence-band top and 4.27 eV below the conduction-band bottom. It takes more than one electron at once, but there the charge 0 lies 0.05 eV higher, so near that a negative U isn't shown.", "Counting from the valence-band top, the study from r²SCAN's energies, in the same gap, has (+1/0) unsettled at 0.66 eV; (0/−1) at 1.00 eV. That study's energy at a charge of 0 isn't plain r²SCAN's, whose self-interaction tends to spread a carrier. The trapped hole's energy is taken from its orbital, as calculated in the same structure without that carrier.", "At a charge of −1, it has 4 O at 1.83 to 1.91 Å, where Nb had 4 O at 1.86 to 1.92 Å. At a charge of +1, it has 6 O at 1.87 to 2.04 Å, where Nb had 4 O at 1.86 to 1.92 Å, and lies 0.4 Å off the site, and 2 O atoms have moved 0.8 Å off their sites.", "With self-interaction taken out, the study in r²SCAN traps a hole 1.00 eV from the valence-band top, at a charge of 0. Methods can differ by half an eV or more on such a carrier, even on one structure."]}, "run_times": {"this_property": ["Our DFT code, r²SCAN single point (12 atoms, 75 k-points): 7 s on 4 vCPUs (AMD EPYC).", "Our DFT code, HSE06 single point with band energies (12 atoms, 45 k-points, bands at 6 k-points): 54 s on 16 vCPUs (AMD EPYC).", "Our DFT code, r²SCAN single point with band energies (12 atoms, 128 k-points, bands at 4 k-points): 8 s on 4 vCPUs (AMD EPYC).", "Our DFT code, r²SCAN DFPT Γ-point phonons, permittivity and Born charges with their ground state (12 atoms, 75 k-points, further k-points of its own for the field's response): 22 s on 16 vCPUs (AMD EPYC).", "pydefect, finite-size charge corrections, 16 runs: 2 to 3 s each on 4 vCPUs, summing to 36 s.", "Its runs, timed or not, include those on the perfect crystal, and the semilocal search for the defect's structures."]}}